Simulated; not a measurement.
{"formula": "TiMn3Ir2Al2", "space_group": "P-4m2", "property": "altermagnetism and spin splitting", "method": {"name": "r²SCAN", "program": "dft", "known_error": "Its classing of a given order agreed with a second analysis for all 137 antiferromagnets in our tests, so it is as sure as the calculated order and structure."}, "notes": ["In the calculated order, spins are opposed in all of the Mn1–Mn2 pairs at 2.58 Å. An element's sites are numbered as they come in the structure. The real crystal's pattern can be another.", "The values leave out spin–orbit coupling.", "The remaining notes are on the crystal's structure and ground state.", "r²SCAN can give a metal moments that are too large, or that the real one lacks, and can choose the wrong order.", "r²SCAN's large moments on Mn made several metals' volumes over 5% too large in our tests."], "values": {"is_altermagnet": false, "largest_spin_moment_within_a_sphere_μB": 3.65}, "structure": {"cell": {"a": 4.398, "c": 5.841}, "sites": [["Ti", "1a", 0, 0, 0], ["Mn", "1c", 0.5, 0.5, 0.5], ["Mn", "2g", 0, 0.5, 0.27], ["Ir", "2g", 0, 0.5, 0.7592], ["Al", "1b", 0.5, 0.5, 0], ["Al", "1d", 0, 0, 0.5]], "relaxed_in": "r²SCAN", "starting_structure": "a calculated one from the Open Quantum Materials Database"}, "ground_state": {"method": "r²SCAN", "program": "dft", "energy_above_hull_meV_per_atom": 1, "magnetic_order": "antiferromagnetic"}, "notes_on_the_results": {"notes": ["It isn't an altermagnet, since a translation takes one spin's atoms to the other's, which makes the two spins' bands the same at every k-point. None of the orders that were searched is one."]}}